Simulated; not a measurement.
{"formula": "K2NaRhH6", "space_group": "P-3m1", "property": "orbital make-up of the electronic states", "method": {"name": "r²SCAN, with Löwdin's projections of the states", "program": "our DFT code", "known_error": "In our tests on 61 crystals, our DFT code and VASP agreed within 0.05 eV on a centre and 1 point on a share nine times in ten, but another choice of orbitals often changes a share by 10 to 60% of itself, and typically moves a centre by 0.1 eV, or by 0.3 for an early metal's d and 0.7 for a metal's p."}, "notes": ["Our DFT code projects the states on free atoms' orbitals, made orthogonal by Löwdin's method, and our own script averages over energy, so counts and shares are approximate.", "A shell's centre is the mean energy of the middle 80% of its filled states, over all its element's atoms, and its marks are the means around their 10% and 90% points. Its count includes its share of the bonds, so a formally empty shell has one too.", "Energies are from the valence-band top, and states are counted down to −12 eV, or −17 for K 3p. A shell may have gaps between its marks, so its centre is a mean and needn't be a level. Weight in a distant band can pull a mark far out, and the centre too.", "The shares of the highest filled and the lowest empty state are means over any states that are degenerate with them. Those within 0.3 eV can differ, since a flatter band nearby can outweigh that state.", "The remaining notes are on the crystal's structure and ground state.", "The gap in r²SCAN is typically 20 to 30% too narrow, by our tests."], "caution": "Some of these results are doubtful; see the notes after them.", "structure": {"cell": {"a": 5.821, "c": 5.624}, "sites": [["K", "2d", "1/3", "2/3", 0.345], ["Na", "1a", 0, 0, 0], ["Rh", "1b", 0, 0, 0.5], ["H", "6i", 0.1357, 0.8643, 0.6709]], "relaxed_in": "r²SCAN", "starting_structure": "a calculated one from the Alexandria database"}, "values": {"filled_shells": {"K 3p": {"electrons_per_atom": 6.0, "centre_eV": -12.7, "lower_mark_eV": -12.8, "upper_mark_eV": -12.6}, "Rh 4d": {"electrons_per_atom": 8.4, "centre_eV": -0.87, "lower_mark_eV": -3.3, "upper_mark_eV": 0.0}, "H 1s": {"electrons_per_atom": 1.3, "centre_eV": -1.75, "lower_mark_eV": -3.9, "upper_mark_eV": -0.7}}, "shares_within_0.3_eV_of_the_valence_band_top_percent": {"Rh 4d": 97, "H 1s": 1, "the rest": 2}, "shares_within_0.3_eV_of_the_conduction_band_bottom_percent": {"H 1s": 31, "Rh 4d": 21, "the rest": 48}, "shares_of_the_highest_filled_state_percent": {"Rh 4d": 99, "the rest": 1}, "shares_of_the_lowest_empty_state_percent": {"H 1s": 29, "Rh 4d": 22, "the rest": 49}}, "ground_state": {"method": "r²SCAN", "program": "our DFT code", "energy_above_hull_meV_per_atom": 1, "magnetic_order": "none"}, "notes_on_the_results": {"notes": ["The highest energy at which K 3p holds most of the states is −12.52 eV, and the next band begins 7.95 eV above that.", "The rest of the states lies in shells that aren't named, such as most elements' outer s, or in no orbital, as between the atoms. At the conduction-band bottom it is so large that the named shells are a poor description. Most metals' empty p shells aren't projected on, so their neighbours' counts and shares take in part of that weight."]}, "run_times": {"this_property": ["Our DFT code, r²SCAN single point with density of states (10 atoms, 5×5×5 k-mesh, 1,210-point k-mesh for the density of states): 4 s on 16 vCPUs (AMD EPYC)."]}}